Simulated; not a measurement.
{"formula": "La5B4N9", "space_group": "Pbcm", "property": "relaxed structure and formation energy", "method": {"name": "r²SCAN", "program": "dft", "known_error": "On compounds other than oxides and halides in our tests, it missed measured formation enthalpies by 0.06 eV per atom and volumes by 1.6% on average. Its competing phases and elements may have used any of our builds. Put on one zero, their energies agreed within 0.13 meV per atom in nine of ten, but about one magnetic run in fifty ended in another state."}, "notes": ["A learned potential took the relaxation's first steps, and DFT finished it. No distortion of lower symmetry was looked for, except any that an order of spins or orbitals brings, so the crystal may be unstable against one.", "The hull is built from a list of measured and predicted phases of these elements, in the same method. Most of those were relaxed by a learned potential and then loosely by DFT, which in a few left the potential's cell as it was.", "A label such as La1 counts that element's sites, in the structure's order.", "The formation energy is relative to double hcp La, α-rhombohedral B and N₂ molecules.", "Our list of phases has no other structure of this formula, so none was compared.", "The gap in r²SCAN is typically 20 to 30% too narrow, by our tests."], "values": {"formation_energy_eV_per_atom": -1.571, "energy_above_hull_meV_per_atom": 3, "cohesive_energy_eV_per_atom": 6.43, "band_gap_eV": 1.56, "gap_is_direct": true, "least_direct_gap_eV": 1.56, "density_g_per_cm3": 6.01, "volume_Å3_per_atom": 13.25, "magnetic_order": "none", "dimensions_of_bonding": 3, "is_polar": false, "nearest_neighbours_Å": {"B–N": 1.42, "La–N": 2.4}, "neighbours": {"La1": "8 N at 2.57 to 2.82 Å, 4 B (2 at 2.87 and 2 at 3.00 Å) and 8 La at 3.65 to 3.89 Å", "La2": "7 N at 2.40 to 2.85 Å, 6 B (2 at 3.01 and 4 at 3.82 to 3.97 Å) and 8 La at 3.65 to 3.97 Å [1 more B at 4.42 Å]", "La3": "9 N at 2.51 to 2.92 Å, 5 B (4 at 3.02 and 1 at 3.07 Å) and 4 La (2 at 3.68 and 2 at 3.83 Å)", "La4": "9 N at 2.47 to 3.08 Å, 5 B at 2.88 to 3.07 Å and 7 La at 3.68 to 3.97 Å", "B1, B2 and B3": "3 N at 1.42 to 1.49 Å", "N1, N3 and N6": "1 B at 1.42 to 1.49 Å and 5 La at 2.40 to 2.96 Å", "N2 and N7": "2 B at 1.47 to 1.49 Å (108 to 111° apart) and 4 La at 2.67 to 2.85 Å", "N4 and N5": "1 B at 1.43 to 1.46 Å and 5 La (3 at 2.47 to 2.68 and 2 at 2.90 to 3.08 Å)"}, "lowest_mixture_of_other_formulas": [{"formula": "La3B2N5", "space_group": "P2_1/c", "share_of_atoms": 0.556, "formation_energy_eV_per_atom": -1.582, "structure_is_from": "the Materials Project"}, {"formula": "LaBN2", "space_group": "P-1", "share_of_atoms": 0.444, "formation_energy_eV_per_atom": -1.564, "structure_is_from": "the Materials Project"}], "energy_above_that_mixture_meV_per_atom": 3}, "measured": ["Measured on La5B4N9 (orthorhombic): density 6 g/cm³ (single crystal, X-ray density)."], "structure": {"cell": {"a": 9.804, "b": 12.632, "c": 7.704}, "sites": [["La", "4c", 0.0101, 0.25, 0], ["La", "4d", 0.0053, 0.0049, 0.25], ["La", "4d", 0.3602, 0.8218, 0.25], ["La", "8e", 0.3456, 0.0853, 0.0035], ["B", "4d", 0.2441, 0.2588, 0.25], ["B", "4d", 0.4336, 0.5855, 0.25], ["B", "8e", 0.2263, 0.6288, 0.094], ["N", "4d", 0.1541, 0.3533, 0.25], ["N", "4d", 0.16, 0.6758, 0.25], ["N", "4d", 0.1785, 0.1533, 0.25], ["N", "4d", 0.3916, 0.2735, 0.25], ["N", "4d", 0.4669, 0.0022, 0.25], ["N", "8e", 0.1426, 0.5865, 0.5392], ["N", "8e", 0.3758, 0.6205, 0.0832]], "relaxed_in": "r²SCAN", "before_relaxation": {"source": "a calculated one from the Materials Project", "space_group": "Pbcm", "cell": {"a": 9.814, "b": 12.658, "c": 7.719}, "sites": [["La", "4c", 0.0104, 0.25, 0], ["La", "4d", 0.005, 0.0047, 0.25], ["La", "4d", 0.3602, 0.8218, 0.25], ["La", "8e", 0.3459, 0.0853, 0.0036], ["B", "4d", 0.2448, 0.2587, 0.25], ["B", "4d", 0.4339, 0.5854, 0.25], ["B", "8e", 0.2257, 0.6292, 0.0935], ["N", "4d", 0.1546, 0.3535, 0.25], ["N", "4d", 0.1592, 0.6761, 0.25], ["N", "4d", 0.179, 0.1528, 0.25], ["N", "4d", 0.3929, 0.2736, 0.25], ["N", "4d", 0.4662, 0.0017, 0.25], ["N", "8e", 0.1414, 0.5868, 0.5399], ["N", "8e", 0.3758, 0.6201, 0.0827]]}}, "notes_on_the_results": {"notes": ["Through its 7 to 9 N, each La shares faces with 2 to 5 La, edges with 5 to 9 La and 2 to 5 B, and corners with 3 to 8 La and 1 to 4 B. Through its 3 N, B1 shares edges with 6 La, and corners with 3 La. Through their 3 N, B2 and B3 each share edges with 5 La, and corners with 3 La and 2 B (B–N–B 108 to 111°).", "The relaxed crystal is itself among the listed phases, one from the Materials Project, and the Materials Project or the COD lists a sample in its space group.", "No moments survive from a start with parallel spins.", "The band gap is direct, at Γ."]}, "run_times": {"relaxation_and_ground_state": ["The learned potential PET-MAD, first guess at the structure, which DFT may not use (72 atoms): 17 s on 4 vCPUs (AMD EPYC).", "r²SCAN single point, 2 runs (72 atoms): 30 s (12 k-points, spin-polarised) and 58 s (54 k-points) on 16 vCPUs (AMD EPYC).", "r²SCAN relaxation (72 atoms, 12 k-points, 6 steps): 29 s on 16 vCPUs (AMD EPYC).", "r²SCAN single point with band energies, 2 runs (72 atoms, 12 k-points): 28 s (bands at 4 k-points) and 82 s (bands at 47 k-points) on 16 vCPUs (AMD EPYC).", "Together these used 62 vCPU-minutes."]}}